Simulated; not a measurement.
{"formula": "C11H17NO2", "space_group": "P2_1", "property": "band gap", "method": {"name": "HSE06, without phonons or spin–orbit coupling, but for the values that name the coupling", "program": "dft", "known_error": "In our tests on crystals of molecules or rare-gas atoms, HSE06's gap was 2 to 4.6 eV narrower than our G₀W₀'s and 3.8 narrower than one measured band gap, though 0.3 above one edge of absorption."}, "notes": ["Coordinates of k are in the reciprocal axes of the conventional cell."], "structure": {"cell": {"a": 7.904, "b": 5.297, "c": 12.009, "beta": 94.8}, "sites": [["C", "2a", -0.0035, 0, 0.3888], ["C", "2a", 0.1088, 0.868, 0.3097], ["C", "2a", 0.1376, 0.6731, 0.957], ["C", "2a", 0.1867, 0.4171, 0.6313], ["C", "2a", 0.173, 0.8694, 0.8854], ["C", "2a", 0.2108, 0.6694, 0.0663], ["C", "2a", 0.2824, 0.0615, 0.9246], ["C", "2a", 0.2816, 0.9988, 0.306], ["C", "2a", 0.3192, 0.8627, 0.1066], ["C", "2a", 0.3546, 0.0582, 0.0342], ["C", "2a", 0.3941, 0.8664, 0.2257], ["H", "2a", 0.0042, 0.2045, 0.3769], ["H", "2a", 0.0434, 0.9595, 0.4754], ["H", "2a", 0.0458, 0.8737, 0.225], ["H", "2a", 0.0512, 0.5226, 0.9292], ["H", "2a", 0.1131, 0.8763, 0.8007], ["H", "2a", 0.1782, 0.586, 0.4113], ["H", "2a", 0.1948, 0.2099, 0.6321], ["H", "2a", 0.182, 0.5159, 0.1214], ["H", "2a", 0.2376, 0.4854, 0.7134], ["H", "2a", 0.2568, 0.1917, 0.276], ["H", "2a", 0.311, 0.2161, 0.8702], ["H", "2a", 0.3344, 0.1742, 0.4577], ["H", "2a", 0.3485, 0.8678, 0.4656], ["H", "2a", 0.4095, 0.516, 0.5699], ["H", "2a", 0.4207, 0.6741, 0.2559], ["H", "2a", 0.4404, 0.2088, 0.0634], ["H", "2a", 0.4859, 0.4694, 0.77], ["O", "2a", 0.1268, 0.6059, 0.3349], ["O", "2a", 0.2832, 0.5182, 0.5463], ["N", "2a", 0.3754, 0.019, 0.4176]], "relaxed_in": "r²SCAN+rVV10", "starting_structure": "a measured one from the Crystallography Open Database"}, "values": {"band_gap_eV": 5.23, "gap_type": "indirect", "valence_top_at": "zone-boundary point k = (0.5, 0.5, −0.5)", "conduction_bottom_at": "zone-boundary point k = (0, 0, 0.5)", "least_direct_gap_eV": 5.36, "least_direct_gap_at": "Γ", "band_gap_with_spin_orbit_eV": 5.23}, "ground_state": {"method": "r²SCAN+rVV10", "program": "dft", "energy_above_hull_meV_per_atom": 129, "band_gap_eV": 4.4, "magnetic_order": "none"}, "notes_on_the_results": {"notes": ["Spin–orbit coupling doesn't change the gap in r²SCAN on this structure, and so is taken not to change HSE06's."]}, "run_times": {"this_property": ["HSE06 single point with band energies (62 atoms, 12 k-points, bands at 9 k-points): 36 s on 16 vCPUs (AMD EPYC).", "r²SCAN single point, 2 runs (62 atoms): 8 s (24 k-points) and 19 s (80 k-points) on 16 vCPUs (AMD EPYC).", "r²SCAN single point with band energies, 3 runs (62 atoms, 24 k-points): from 15 s (bands at 20 k-points) to 30 s (bands at 73 k-points) on 16 vCPUs, summing to 64 s.", "r²SCAN+SOC single point with band energies (62 atoms, 24 k-points, with a search for the band edges over many further k-points): 86 s on 16 vCPUs (AMD EPYC).", "Together these used 57 vCPU-minutes.", "Of these, the runs added for a study of the band edges with spin–orbit coupling (methods run: r²SCAN, r²SCAN+SOC) used 47 vCPU-minutes.", "A calculation may also rest on runs that weren't added for it."]}}